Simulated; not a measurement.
{"formula": "Ba4Ir2O9", "space_group": "P-3m1", "property": "phonon spectrum", "method": {"name": "harmonic phonons by finite displacements in r²SCAN", "program": "The DFT code for the forces and phonopy 4.13 for the interpolation, with our own scripts for the force constants and sums", "known_error": "In our tests on crystals that r²SCAN makes magnetic metals, the highest optical frequency at Γ, without any longitudinal shift, was typically 4% from the measured one and at worst 19% (12 crystals), but it gave a stable ferromagnet (hcp Co) a large imaginary mode in two programs."}, "notes": ["The force constants are from frozen waves at 4 distinct wavevectors, on a superlattice that is at least 11 Å across.", "The electrons are smeared by 0.15 eV, which weakens any anomaly that comes from the Fermi surface.", "The sums over the modes are given whether or not the crystal survives to each temperature, and leave out anharmonicity, thermal expansion, the electrons' part and the spins' part.", "The k-points can move a metal's low modes far: in our tests a denser mesh raised one by half in one metal, and made a large imaginary one real in another.", "The spectrum is that of this magnetic state, and weak moments that the real metal lacks could hide an instability.", "An instability that the Fermi surface causes between the calculated wavevectors could be missed, as could a weak one to a uniform strain.", "The Debye temperature is that of a Debye spectrum with the same mean frequency, and can lie far from the usual one, which rests on the sound waves.", "The dispersion's lines are in the reciprocal axes of the conventional cell, and run from Γ up to the wave that doubles the primitive cell. A point with * is interpolated, which is least sure for the lowest branches, and can make a real mode imaginary.", "The values leave out spin–orbit coupling.", "The remaining notes are on the crystal's structure and ground state.", "Without a U, r²SCAN can turn an insulating oxide or halide with moments into a metal.", "The magnetic orders were compared without spin–orbit coupling, which is strong on Ir, and can change which is lowest.", "r²SCAN can give a metal moments that are too large, or that the real one lacks, and can choose the wrong order."], "caution": "Some of these results are doubtful; see the notes after them.", "structure": {"cell": {"a": 5.855, "c": 8.039}, "sites": [["Ba", "1a", 0, 0, 0], ["Ba", "1b", 0, 0, 0.5], ["Ba", "2d", "1/3", "2/3", 0.2745], ["Ir", "2d", "1/3", "2/3", 0.8539], ["O", "3e", 0.5, 0, 0], ["O", "6i", 0.1791, 0.8209, 0.7198]], "relaxed_in": "r²SCAN", "starting_structure": "a calculated one, made by putting other elements into a structure from the Materials Project or the Crystallography Open Database and relaxing it with the learned potential PET-OMat"}, "values": {"has_imaginary_modes": false, "highest_frequency_cm-1": 755, "optical_frequencies_at_gamma_cm-1": [65, 79, 79, 82, 82, 98, 99, 104, 104, 107, 111, 111, 126, 126, 134, 134, 154, 172, 180, 244, 244, 286, 286, 289, 317, 317, 323, 323, 338, 338, 338, 359, 380, 526, 526, 539, 603, 603, 630, 630, 665, 755], "frequencies_at_zone_boundary_cm-1": {"L": [37, 71, 74, 77, 78, 79, 84, 88, 97, 98, 101, 110, 122, 124, 134, 136, 147, 159, 166, 169, 193, 198, 212, 216, 290, 300, 302, 305, 308, 318, 335, 337, 347, 359, 372, 391, 523, 523, 529, 599, 619, 628, 635, 646, 722], "A": [39, 39, 51, 58, 64, 64, 79, 79, 97, 100, 104, 104, 114, 114, 118, 118, 119, 136, 136, 137, 176, 194, 245, 245, 289, 294, 294, 309, 309, 324, 324, 339, 340, 340, 348, 383, 528, 528, 542, 619, 619, 620, 620, 671, 754], "M": [68, 70, 75, 76, 78, 85, 86, 86, 86, 102, 103, 109, 114, 118, 126, 141, 147, 152, 165, 174, 201, 204, 210, 221, 280, 295, 303, 306, 307, 319, 335, 344, 347, 365, 368, 381, 522, 523, 531, 610, 610, 619, 641, 653, 725]}, "dispersion_cm-1": {"(ζ, 0, 0)": {"ζ = 0": [0, 0, 0, 65, 79, 79, 82, 82, 98, 99, 104, 104, 107, 111, 111, 126, 126, 134, 134, 154, 172, 180, 244, 244, 286, 286, 289, 317, 317, 323, 323, 338, 338, 338, 359, 380, 526, 526, 539, 603, 603, 630, 630, 665, 755], "ζ = 1/4*": [42, 45, 69, 76, 78, 81, 86, 96, 98, 99, 104, 104, 111, 111, 118, 129, 138, 142, 144, 161, 182, 193, 232, 232, 282, 291, 297, 309, 313, 322, 334, 337, 346, 351, 366, 377, 523, 524, 535, 604, 620, 623, 626, 662, 738], "ζ = 1/2": [68, 70, 75, 76, 78, 85, 86, 86, 86, 102, 103, 109, 114, 118, 126, 141, 147, 152, 165, 174, 201, 204, 210, 221, 280, 295, 303, 306, 307, 319, 335, 344, 347, 365, 368, 381, 522, 523, 531, 610, 610, 619, 641, 653, 725]}, "(ζ, ζ, 0)": {"ζ = 0": [0, 0, 0, 65, 79, 79, 82, 82, 98, 99, 104, 104, 107, 111, 111, 126, 126, 134, 134, 154, 172, 180, 244, 244, 286, 286, 289, 317, 317, 323, 323, 338, 338, 338, 359, 380, 526, 526, 539, 603, 603, 630, 630, 665, 755], "ζ = 1/3*": [70, 70, 70, 82, 83, 83, 84, 89, 89, 94, 101, 101, 135, 136, 136, 139, 147, 147, 162, 162, 186, 215, 223, 223, 282, 295, 295, 314, 314, 316, 331, 346, 346, 366, 375, 375, 520, 527, 527, 603, 603, 639, 639, 639, 729], "ζ = 1/2": [68, 70, 75, 76, 78, 85, 86, 86, 86, 102, 103, 109, 114, 118, 126, 141, 147, 152, 165, 174, 201, 204, 210, 221, 280, 295, 303, 306, 307, 319, 335, 344, 347, 365, 368, 381, 522, 523, 531, 610, 610, 619, 641, 653, 725]}, "(0, 0, ζ)": {"ζ = 0": [0, 0, 0, 65, 79, 79, 82, 82, 98, 99, 104, 104, 107, 111, 111, 126, 126, 134, 134, 154, 172, 180, 244, 244, 286, 286, 289, 317, 317, 323, 323, 338, 338, 338, 359, 380, 526, 526, 539, 603, 603, 630, 630, 665, 755], "ζ = 1/4*": [28, 28, 35, 62, 69, 69, 84, 84, 97, 100, 105, 105, 109, 109, 114, 124, 124, 135, 135, 145, 174, 188, 244, 244, 289, 290, 290, 313, 313, 324, 324, 338, 339, 339, 353, 382, 527, 527, 541, 608, 608, 628, 628, 668, 755], "ζ = 1/2": [39, 39, 51, 58, 64, 64, 79, 79, 97, 100, 104, 104, 114, 114, 118, 118, 119, 136, 136, 137, 176, 194, 245, 245, 289, 294, 294, 309, 309, 324, 324, 339, 340, 340, 348, 383, 528, 528, 542, 619, 619, 620, 620, 671, 754]}}, "density_of_states": {"bin_width_cm-1": 40, "percent_of_modes": [1, 10, 18, 12, 6, 5, 0, 12, 9, 5, 0, 0, 0, 7, 0, 9, 2, 0, 2]}, "mean_frequency_cm-1": 274, "mean_frequency_by_element_cm-1": {"Ba": 99, "Ir": 191, "O": 369}, "debye_temperature_of_the_mean_frequency_K": 525, "widest_gap_cm-1": 129, "branch_groups": [{"branches": 24, "range_cm-1": [0, 245], "kinetic_energy_percent": {"Ba": 50, "O": 30, "Ir": 20}}, {"branches": 12, "range_cm-1": [280, 391], "kinetic_energy_percent": {"O": 92}}, {"branches": 3, "range_cm-1": [520, 542], "kinetic_energy_percent": {"O": 98}}, {"branches": 5, "range_cm-1": [599, 671], "kinetic_energy_percent": {"O": 95}}, {"branches": 1, "range_cm-1": [710, 755], "kinetic_energy_percent": {"O": 96}}], "zero_point_energy_meV_per_atom": 50.9, "vibrational_free_energy_meV_per_atom": {"50 K": 50, "100 K": 47, "200 K": 32, "298 K": 8, "600 K": -103, "1000 K": -309}, "vibrational_entropy_J_per_K_mol_atoms": {"50 K": 3.1, "100 K": 9.1, "200 K": 19.4, "298 K": 27.1, "600 K": 42.9, "1000 K": 55.2}, "isochoric_heat_capacity_J_per_K_mol_atoms": {"50 K": 5.9, "100 K": 11.7, "200 K": 17.9, "298 K": 20.9, "600 K": 23.7, "1000 K": 24.5}, "isochoric_specific_heat_at_298_K_J_per_g_K": 0.29, "mean_on_site_force_constant_N_per_m": {"Ba": 91, "Ir": 630, "O": 160}, "rms_displacement_along_one_axis_at_298_K_Å": {"Ba": 0.089, "Ir": 0.061, "O": 0.108}, "rms_displacement_along_one_axis_at_0_K_Å": {"Ba": 0.037, "Ir": 0.027, "O": 0.064}, "rms_displacement_by_axis_at_298_K_Å": {"Ba": {"c": 0.091, "perpendicular to c": 0.089}, "Ir": {"c": 0.067, "perpendicular to c": 0.059}, "O": {"c": 0.11, "perpendicular to c": 0.106}}}, "ground_state": {"method": "r²SCAN", "program": "dft", "energy_above_hull_meV_per_atom": 24, "magnetic_order": "ferromagnetic", "kind_of_order_is_decided_in_this_method": false}, "notes_on_the_results": {"notes": ["The zone's boundary is listed only where a wave doubles the cell. The softest mode there has 64% of its kinetic energy on Ba, 25% on Ir and 11% on O.", "It's calculated as a metal, without LO–TO splitting, so if the real crystal has a gap, the top of each band of modes may be too low.", "The forces are those of its calculated ferromagnetic order at 0 K.", "The remaining notes are on the crystal's structure and ground state.", "The magnetic order is undecided, since the lowest states are too close to rank with confidence.", "The Ir ions lie on a symmetry axis and, by a rough count from the net moment, may have their d level partly filled, and no run started from a Jahn–Teller distortion that alternates from ion to ion. So r²SCAN could have missed a gap that needs such a distortion, or an order of the orbitals or charges.", "Spin–orbit coupling takes the ground state's density of states at the Fermi level from 0.17 to 0.21 per eV per atom.", "By the formula's charges, its Ir has four 5d electrons, and in an octahedron spin–orbit coupling usually leaves such an ion with no moment (J = 0). So the real crystal may well have no moments on Ir, and no order of them. In our tests K₂OsBr₆ and Ba₂YIrO₆ kept their moments even with the coupling, though both are really non-magnetic (Warzanowski et al., doi:10.1103/PhysRevB.108.125120, 2023; and Hammerath et al., arXiv:1707.06027, 2017)."]}, "run_times": {"this_property": ["r²SCAN single point, 53 runs (spin-polarised): from 24 s (15 atoms, 576 k-points) to 3.6 min (30 atoms, 288 k-points) on 16 vCPUs (AMD EPYC), summing to 2.1 h.", "phonopy, phonon spectrum and thermal properties from given force constants (15 atoms): 2 s on 4 vCPUs (AMD EPYC).", "phonopy, phonon density of states from given force constants (15 atoms): 2 s on 4 vCPUs (AMD EPYC).", "phonopy, phonon dispersion from given force constants (15 atoms): 2 s on 4 vCPUs (AMD EPYC).", "Together these used 34 vCPU-hours."]}}